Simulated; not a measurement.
{"material": "anatase TiO₂ with 2 Dy for Ti and 1 O vacancy in 8 formula units, in the lowest arrangement found, stress-free", "wanted": "its permittivity, soft modes and gap, as a capacitor's dielectric", "series": ["anatase TiO₂ with 2 M for Ti and 1 O vacancy in 8 formula units, in the lowest arrangement found, stress-free: M changes", "anatase TiO₂ with n times 2 Dy for Ti and 1 O vacancy, in the lowest arrangement found, stress-free: the share changes"], "method": "Plane-wave PAW DFT in VASP 6.6.1 (a patched build, r10 and r13), at 0 K and without spin, in a neutral periodic cell, Ti₆Dy₂O₁₅. It has a cutoff of 600 eV, mostly the GW potentials, a correction for Pulay stress, and 8 k-points, moved a quarter of a step off Γ. The 4f shell of Dy is held in the core. The learned potential PET-MAD relaxed all 13 distinct arrangements of the added and missing atoms. It then searched for distortions from 215 shaken starts, and PBEsol relaxed its lowest 3 minima and went on from the lowest. The arrangements had two searches, of which the second and longer favoured symmetric ones, and replaced the first only if PBEsol put it 3 meV per formula unit lower. Each functional relaxed the atoms and the lattice itself, and went on downhill wherever a vibration at Γ was unstable, alone or with a strain, whose stiffness was taken from the learned potential. So only distortions with this cell's period were tried. PBEsol had put 2 other forms of the anatase cell, with up to 4.9% less volume, within 19 meV per formula unit of its own, so r²SCAN+rVV10 and the LDA then relaxed them too. Since the functionals then had different forms of the anatase cell, r²SCAN+rVV10, PBEsol and the LDA each relaxed another functional's form too. Each functional's values are for the lowest minimum of this phase that it reached, to within 0.5 meV per formula unit, and any force constants that it takes from PBEsol are for PBEsol's own relaxation of that form or of its start. Force constants are by central differences: along all 66 directions in PBEsol, and along the soft and polar ones (12 in r²SCAN+rVV10 and 44 in the LDA) in the others, with PBEsol's between the rest. Optical permittivities and Born charges are by perturbation theory, which VASP doesn't have for meta-GGAs. So each permittivity that is labelled r²SCAN+rVV10 has that functional's structure and forces, but PBEsol's optical part and Born charges on that structure. For fields of 1 MV/cm, the atoms are relaxed at fixed strain under the field's forces on their zero-field Born charges, with the symmetry that the field leaves. Gaps are on a finer mesh through Γ. A hybrid's is for the r²SCAN+rVV10 structure, as PBEsol's gap there plus the hybrid's change from it on a coarse mesh. The dielectric-dependent hybrid is PBE0 with its share of exact exchange set to 1 over PBEsol's mean optical permittivity there.", "definitions": "Permittivities are relative and at fixed strain, for one domain with classical ions at 0 K, and have no part from moving walls, hopping defects or carriers. a, b and c are the conventional axes of the ideal anatase structure, as this cell deforms them. Where it shears them, values along a, b and c are along the three perpendicular directions that lie nearest to them. A mean is a third of the trace. A numerical range is for every force constant being 0.1 eV/Å² stiffer or softer, and a permittivity is given as over a value where a direction that carries a dipole is too flat to resolve. The permittivity between two fields is the change in electric displacement over the change in field, each applied to the relaxed cell. An axis's soft mode is the lowest transverse vibration that gives at least a tenth of the ions' permittivity along it, or else the one that gives most. Where several give about a tenth, a slight change in the forces can change which that is. A negative frequency is an imaginary one. A polar distortion is one that allows a polarisation which the ions on their ideal sites wouldn't, and may be only a dopant's off-centring. Shifts are from the nearest ideal sites, less the anions' mean shift. Their polarisation has no part from the electrons, and includes that of the atoms that move around a dopant or vacancy, which isn't ferroelectricity. Space groups hold within 0.012 Å, and coordinations are Hoppe's effective ones. A cell's framework is the bonds of the cations on Ti's sites, up to 1.3 times each one's mean length. The cell counts as its phase while it keeps most of the ideal framework's bonds, gains few others, and keeps roughly its shape, so it may be tilted, distorted, or rebuilt around a dopant.", "known_errors": ["Against measurements, where the first method is judged by marks that were set beforehand. In these checks alone, a cell with any polar distortion counts as having a 1/ε of 0, since none of the measured crystals is ferroelectric.", "1/ε of rutile, anatase, SnO₂ and GeO₂ at room temperature, in r²SCAN+rVV10, PBEsol and the LDA: 7 values are off by a mean 27%, 31% and 21%, or with signs −23%, −31% and −19% (mark 20%). That misses.", "1/ε of rutile, titanates and BaZrO₃ under 50 K, in r²SCAN+rVV10, PBEsol and the LDA: 6 values are off by a mean 32%, 49% and 31%, or with signs −27%, −49% and −2.7% (mark 20%). That misses.", "1/ε between undoped oxides or their axes, in r²SCAN+rVV10, PBEsol and the LDA: 20 changes are off by 23%, 24% and 26% of their mean size (mark 50%); the sign is right in 20, 20 and 20 of 20 (mark 80%). That passes. Scored again afterwards, with each polar cell's own permittivity: 20 changes are off by 24%, 26% and 26% of their mean size; the sign is right in 20, 19 and 20 of 20.", "1/ε with doping or alloying, in rutile, perovskites and MgO, where Al in rutile has only a sign, in r²SCAN+rVV10, PBEsol and the LDA: 7 changes are off by 132%, 122% and 136% of their mean size (mark 50%); the sign is right in 8, 5 and 7 of 10 (mark 80%). That misses. Scored again afterwards, with each polar cell's own permittivity: 7 changes are off by 62%, 72% and 63% of their mean size; the sign is right in 8, 6 and 7 of 10.", "SrTiO₃'s permittivity between ±1 MV/cm at room temperature, from a fit that is probably extrapolated, and which of two directions in rutile a field lowers more, in r²SCAN+rVV10, PBEsol and the LDA: 1 value is off by 39%, 54% and 17%, or with signs 39%, 54% and 17% (mark 30%); the sign is right in 1, 1 and 1 of 1 (mark 100%). That misses.", "Undoped oxides' soft modes at room temperature, in r²SCAN+rVV10, PBEsol and the LDA: 11 values are off by a mean 17%, 27% and 15%, or with signs −14%, −27% and −9% (mark 15%). That misses.", "Undoped oxides' lattice constants at room temperature, in r²SCAN+rVV10, PBEsol and the LDA: 12 values are off by a mean 0.2%, 0.3% and 1.2%, or with signs −0.2%, −0.3% and −1.2% (mark 0.5%). That passes.", "Undoped oxides' optical permittivity, which for the first method is PBEsol's on its structure, in r²SCAN+rVV10, PBEsol and the LDA: 7 values are off by a mean 15%, 16% and 15%, or with signs 15%, 16% and 15% (mark 10%). That misses.", "Undoped oxides' gaps, mostly optical ones, in HSE06, the dielectric-dependent hybrid, r²SCAN+rVV10, PBEsol and the LDA: 18 values are off by a mean 8%, 6%, 29%, 42% and 40%, or with signs −2.6%, 3.0%, −29%, −42% and −40% (mark 10%); 11 changes are off by 38%, 20%, 38%, 48% and 43% of their mean size (mark 50%); the sign is right in 10, 11, 10, 9 and 10 of 11 (mark 80%). That passes.", "A ferroelectric cell's permittivity is that of one frozen domain. So a dopant or strain that makes it more polar can lower it here, and yet raise it at room temperature, by bringing the Curie point nearer. No such permittivity has a check against measurements.", "A finer k-mesh moved a soft mode's force constant by up to 0.1 eV/Å² in rutile, anatase and SrTiO₃, which is about 3% of a permittivity of 100, and 30% of one of 1,000. Equivalent axes can differ by as much. Four cases were repeated whole on finer meshes, which moved their gaps by under 1%.", "In the first 63 repeats in Quantum ESPRESSO, with other potentials, PBEsol's 1/ε differed by a median 3%. Soft crystals differed more: KTaO₃'s permittivity was about 330 here and 2,500 there, and BaO's 109 and 75.", "A doped cell is one arrangement, and not an average over them. So the arrangement, and the cell's shape, can decide the sign of a change, and of a trend with the share.", "The learned potential slightly favours polar forms. Of the first 135 cells that were searched again from another seed, two ended lower, by 1 and 4 meV per formula unit. "], "doubts": ["Some of these results are doubtful; see the notes after them."], "static_permittivity_along_a_b_c": {"r²SCAN+rVV10": [25.9, 40.5, 26.0], "PBEsol": [24.2, 40.4, 26.9], "LDA": [24.7, 35.9, 24.6]}, "principal_static_permittivities": {"r²SCAN+rVV10": [23.6, 28.2, 40.7], "PBEsol": [22.7, 28.3, 40.5], "LDA": [22.8, 26.4, 36.0]}, "optical_permittivity_along_a_b_c": {"PBEsol on the r²SCAN+rVV10 structure": [5.7, 6.29, 5.93], "PBEsol": [5.64, 6.26, 5.92], "LDA": [5.72, 6.33, 5.99]}, "along b (the most polarisable axis in PBEsol)": {"static_permittivity's_numerical_range": {"r²SCAN+rVV10": [39.9, 41.2], "PBEsol": [39.7, 41.1], "LDA": [35.4, 36.4]}, "permittivity_between_fields_of_±1_MV_per_cm": {"r²SCAN+rVV10": 40.4, "PBEsol": 40.2, "LDA": 36.0}, "energy_stored_in_each_field_J_per_cm3": {"r²SCAN+rVV10": [1.73, 1.74], "PBEsol": [1.72, 1.74], "LDA": [1.55, 1.56]}}, "soft_mode_along_a_b_c_per_cm": {"r²SCAN+rVV10": [171, 201, 308], "PBEsol": [204, 218, 302], "LDA": [207, 233, 315]}, "its_share_of_the_ions'_permittivity": {"r²SCAN+rVV10": [0.11, 0.13, 0.15], "PBEsol": [0.12, 0.16, 0.15], "LDA": [0.14, 0.14, 0.13]}, "the_cell's_lowest_and_highest_optical_vibration_per_cm": {"PBEsol": [57, 833]}, "dielectric-dependent_hybrid's_share_of_exact_exchange": 0.167, "space_group": {"r²SCAN+rVV10": "P1, whose arrangement is itself polar", "PBEsol": "P1, whose arrangement is itself polar", "LDA": "P1, whose arrangement is itself polar"}, "a_b_c_A": {"r²SCAN+rVV10": [3.749, 3.438, 10.299], "PBEsol": [3.762, 3.431, 10.277], "LDA": [3.722, 3.398, 10.186]}, "angles_deg": {"r²SCAN+rVV10": [87.3, 87.0, 92.2], "PBEsol": [87.3, 87.6, 92.2], "LDA": [87.4, 87.1, 92.2]}, "volume_per_formula_unit_A3": {"r²SCAN+rVV10": 33.07, "PBEsol": 33.06, "LDA": 32.11}, "what_explains_them_in_r²SCAN+rVV10": {"by_element": {"Ti": {"mean_bond_A": 1.938, "shortest_bond_A": 1.793, "coordination": 5.3, "largest_shift_A": 1.05, "mean_PBEsol_born_charge_along_a_b_c_e": [5.12, 5.94, 5.43]}, "Dy": {"mean_bond_A": 2.276, "shortest_bond_A": 2.166, "coordination": 6.6, "largest_shift_A": 1.07, "mean_PBEsol_born_charge_along_a_b_c_e": [3.99, 3.88, 4.08]}, "O": {"largest_shift_A": 1.3, "mean_PBEsol_born_charge_along_a_b_c_e": [-2.58, -2.89, -2.72]}}, "framework's_bonds": {"ideal": 45, "lost": 1, "new": 7}, "cations_on_the_sites_beside_each_anion_vacancy": ["Dy Ti Ti"], "valence_edge": {"over_the_mean_potential_at_the_oxygen_cores_eV": 122.22, "elements'_shares": {"O": 0.9, "Ti": 0.06}}, "conduction_edge": {"over_the_mean_potential_at_the_oxygen_cores_eV": 125.28, "elements'_shares": {"Ti": 0.9, "O": 0.09}}}, "changes": {"from": "anatase TiO₂, stress-free", "1000 over the mean static permittivity": {"r²SCAN+rVV10": 11.4, "PBEsol": 13.5, "LDA": 12.8, "methods_agree_on_the_sign": "yes"}, "the permittivity between fields of ±1 MV/cm along the most polarisable axis": {"r²SCAN+rVV10": -16.9, "PBEsol": -22.4, "LDA": -17.1, "methods_agree_on_the_sign": "yes"}, "the gap, in eV": {"r²SCAN+rVV10": 0.52, "PBEsol": 0.57, "LDA": 0.56, "HSE06": 0.57, "dielectric-dependent hybrid": 0.73, "methods_agree_on_the_sign": "yes"}}, "r²SCAN+rVV10_structure": {"cell_A": [[3.68, 3.361, 0.212], [3.814, -3.509, -0.002], [-0.26, -0.162, -10.294]], "fractional_positions": {"Ti": "0.1561 0.3711 0.5195; 0.3819 0.1385 0.2128; 0.8862 0.0521 0.0088; 0.6793 0.3836 0.7124; 0.8546 0.6240 0.2112; 0.3769 0.5720 0.0215", "Dy": "0.6565 0.8798 0.4821; 0.1874 0.8720 0.7366", "O": "0.9138 0.6084 0.6430; 0.9054 0.1877 0.8426; 0.7016 0.9630 0.2695; 0.0532 0.3513 0.1135; 0.2999 0.1535 0.3868; 0.4408 0.1419 0.6453; 0.1596 0.8655 0.1522; 0.4062 0.6093 0.5723; 0.0893 0.7591 0.9285; 0.4909 0.5590 0.8315; 0.9289 0.1364 0.5799; 0.6754 0.7565 0.0449; 0.9570 0.5718 0.3878; 0.5219 0.2116 0.0215; 0.5272 0.4817 0.2178"}}, "notes_on_the_results": {"doubts": ["From some starts the learned potential relaxed the anatase cell into another structure, which it put about 188 meV per formula unit lower, so that cell is probably only metastable.", "The anatase cell may be better seen as another phase, since in r²SCAN+rVV10 1 of its Ti's octahedra has twisted into a trigonal prism.", "The anatase cell is partly rebuilt, since its framework has 7 bonds that the ideal phase lacks.", "The anatase cell is at the edge of what counts as that phase, since in r²SCAN+rVV10, PBEsol and the LDA its bonds or its shape have changed by more than the search itself allowed.", "In r²SCAN+rVV10 and PBEsol the cell is polar, so its permittivity may be a frozen ferroelectric's, and far from that at room temperature."]}, "run_times": ["a search with the learned potential PET-MAD (23 atoms): 269 s on 16 vCPUs (AMD EPYC).", "a search with the learned potential PET-MAD (23 atoms): 325 s on 32 vCPUs (AMD EPYC).", "PBEsol relaxation in VASP, 7 runs (23 atoms): 213 to 778 s each on 16 vCPUs (AMD EPYC, Intel Xeon).", "PBEsol forces on displaced atoms in VASP, 15 runs (23 atoms): 861 to 1,772 s each on 16 vCPUs (AMD EPYC, Intel Xeon).", "r²SCAN+rVV10 relaxation in VASP, 6 runs (23 atoms): 314 to 1,204 s each on 16 vCPUs (AMD EPYC, Intel Xeon).", "PBEsol permittivity and Born charges by perturbation theory in VASP, 4 runs (23 atoms): 444 to 769 s each on 16 vCPUs (AMD EPYC, Intel Xeon).", "r²SCAN+rVV10 forces on displaced atoms in VASP, 12 runs (23 atoms): 422 to 1,172 s each on 16 vCPUs (AMD EPYC, Intel Xeon).", "LDA relaxation in VASP, 7 runs (23 atoms): 106 to 1,222 s each on 16 vCPUs (AMD EPYC, Intel Xeon).", "LDA forces on displaced atoms in VASP, 12 runs (23 atoms): 69 to 1,139 s each on 16 vCPUs (AMD EPYC, Intel Xeon).", "r²SCAN+rVV10 relaxation under constant forces in VASP, 2 runs (23 atoms): 699 to 825 s each on 16 vCPUs (AMD EPYC, Intel Xeon).", "r²SCAN+rVV10 levels on a fine mesh in VASP (23 atoms): 309 s on 16 vCPUs (Intel Xeon).", "PBEsol relaxation under constant forces in VASP, 2 runs (23 atoms): 141 to 162 s each on 16 vCPUs (AMD EPYC).", "PBEsol levels on a fine mesh in VASP, 3 runs (23 atoms): 278 to 325 s each on 16 vCPUs (AMD EPYC, Intel Xeon).", "LDA permittivity and Born charges by perturbation theory in VASP (23 atoms): 333 s on 16 vCPUs (AMD EPYC).", "LDA relaxation under constant forces in VASP, 2 runs (23 atoms): 144 to 174 s each on 16 vCPUs (AMD EPYC).", "LDA levels on a fine mesh in VASP (23 atoms): 316 s on 16 vCPUs (AMD EPYC).", "HSE06 single point in VASP, 2 runs (23 atoms): 611 to 784 s each on 32 vCPUs (AMD EPYC).", "dielectric-dependent hybrid single point in VASP (23 atoms): 396 s on 32 vCPUs (Intel Xeon).", "a relaxation with the learned potential PET-MAD (23 atoms): 36 s on 8 vCPUs (AMD EPYC)."]}